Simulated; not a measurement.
{"formula": "(NO2)IrF6", "space_group": "Cmmm", "property": "band gap", "method": {"name": "HSE06, without phonons or spin–orbit coupling", "program": "dft", "known_error": "In our one test on a magnet of a 4d or 5d metal HSE06's gap was about 2 eV wider than the measured one, and in 44 magnetic insulators of 3d metals it missed by 0.7 eV on average."}, "notes": ["Whether the gap is direct is judged in the zone of the magnetic cell, which is twice as large as the crystal's primitive cell and folds its bands.", "Spin–orbit coupling, which is left out, may change this gap.", "The remaining notes are on the crystal's structure and ground state.", "The magnetic orders were compared without spin–orbit coupling, which is strong on Ir, and can change which is lowest.", "r²SCAN+rVV10 can choose the wrong magnetic order, or give one to a crystal that really has none."], "caution": "The crystal's structure or ground state is in some doubt; see the notes after the results.", "values": {"band_gap_eV": 2.08, "gap_type": "direct", "least_direct_gap_eV": 2.08, "band_gap_with_spin_orbit_eV": null}, "structure": {"cell": {"a": 6.727, "b": 6.567, "c": 5.638}, "sites": [["Ir", "2a", 0, 0, 0], ["N", "2c", 0.5, 0, 0.5], ["O", "4j", 0, 0.3302, 0.5], ["F", "4i", 0, 0.2816, 0], ["F", "8o", 0.1938, 0, 0.247]], "relaxed_in": "r²SCAN+rVV10", "starting_structure": "a calculated one, made by putting other elements into a structure from the Materials Project or the Crystallography Open Database and relaxing it with the learned potential PET-OMat"}, "ground_state": {"method": "r²SCAN+rVV10", "program": "dft", "energy_above_hull_meV_per_atom": 0, "band_gap_eV": 0.51, "band_gap_with_spin_orbit_eV": 0.62, "magnetic_order": "antiferromagnetic"}, "notes_on_the_results": {"notes": ["HSE06 with spin–orbit coupling isn't set up here for magnets. The change that the coupling makes in r²SCAN+rVV10 would leave a gap of 2.19 eV, but what it does to this partly filled shell there needn't hold in HSE06.", "The remaining notes are on the crystal's structure and ground state.", "By the formula's charges, its Ir has four 5d electrons, and in an octahedron spin–orbit coupling usually leaves such an ion with no moment (J = 0). So the real crystal may well have no moments on Ir, and no order of them. In our tests K₂OsBr₆ and Ba₂YIrO₆ kept their moments even with the coupling, though both are really non-magnetic (Warzanowski et al., doi:10.1103/PhysRevB.108.125120, 2023; and Hammerath et al., arXiv:1707.06027, 2017)."]}, "run_times": {"this_property": ["HSE06 single point with band energies (20 atoms, 32 k-points, bands at 4 k-points, spin-polarised): 20 s on 16 vCPUs (AMD EPYC)."]}}